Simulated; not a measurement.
{"formula": "Sr2GaAlTe5", "space_group": "Cmc2_1", "property": "relaxed structure and formation energy", "method": {"name": "r²SCAN+rVV10", "program": "dft"}, "notes": ["A learned potential took the relaxation's first steps, and DFT finished it. No distortion of lower symmetry was looked for, except any that an order of spins or orbitals brings, so the crystal may be unstable against one.", "The values with spin–orbit coupling rest on a further run, with no atom moved. All the others leave it out.", "The hull is built from a list of measured and predicted phases of these elements, in the same method. Most of those were relaxed by a learned potential and then loosely by DFT, which in a few left the potential's cell as it was.", "A label such as Sr1 counts that element's sites, in the structure's order.", "Our list of phases has no other structure of this formula, so none was compared.", "Without spin–orbit coupling, a narrow gap in r²SCAN+rVV10 of a compound of Sb, Te, Hg or Tl can be too wide as well as too narrow.", "With spin–orbit coupling a gap in r²SCAN+rVV10 is usually too narrow, so it needn't be nearer the real one than the gap without."], "structure": {"cell": {"a": 4.189, "b": 20.426, "c": 13.276}, "sites": [["Sr", "4a", 0, 0.1146, 0], ["Sr", "4a", 0, 0.1203, 0.3824], ["Ga", "4a", 0, 0.4341, 0.2291], ["Al", "4a", 0, 0.2294, 0.6568], ["Te", "4a", 0, 0.0417, 0.6167], ["Te", "4a", 0, 0.2806, 0.0164], ["Te", "4a", 0, 0.3105, 0.2937], ["Te", "4a", 0, 0.3558, 0.6886], ["Te", "4a", 0, 0.4943, 0.3995]], "relaxed_in": "r²SCAN+rVV10", "before_relaxation": {"source": "a calculated one from the Alexandria database", "space_group": "Cmc2_1", "cell": {"a": 4.231, "b": 20.725, "c": 13.393}, "sites": [["Sr", "4a", 0, 0.1142, 0], ["Sr", "4a", 0, 0.12, 0.3808], ["Ga", "4a", 0, 0.4339, 0.2258], ["Al", "4a", 0, 0.2291, 0.6543], ["Te", "4a", 0, 0.0414, 0.6122], ["Te", "4a", 0, 0.2794, 0.0134], ["Te", "4a", 0, 0.3108, 0.2902], ["Te", "4a", 0, 0.3548, 0.6874], ["Te", "4a", 0, 0.4939, 0.3977]]}}, "values": {"formation_energy_eV_per_atom": -1.111, "energy_above_hull_meV_per_atom": 72, "cohesive_energy_eV_per_atom": 3.69, "band_gap_eV": 0.9, "gap_is_direct": false, "least_direct_gap_eV": 0.99, "density_g_per_cm3": 5.32, "volume_Å3_per_atom": 31.55, "magnetic_order": "none", "formation_energy_with_spin_orbit_eV_per_atom": -1.103, "band_gap_with_spin_orbit_eV": 0.7, "least_direct_gap_with_spin_orbit_eV": 0.79, "dimensions_of_bonding": 3, "is_polar": true, "nearest_neighbours_Å": {"Ga–Te": 2.58, "Al–Te": 2.62, "Sr–Te": 3.32}, "neighbours": {"Sr1": "8 Te at 3.32 to 3.77 Å", "Sr2": "8 Te (7 at 3.33 to 3.50 and 1 at 4.06 Å) [1 more Te at 4.84 Å]", "Ga": "4 Te (1 at 2.58, 2 at 2.62 and 1 at 2.67 Å) [GaTe₄ tetrahedron, angles 100 to 114°]", "Al": "5 Te (1 at 2.62, 2 at 2.81 and 2 at 2.89 Å) [AlTe₅ square pyramid]", "Te1": "2 Ga at 2.62 Å (106° apart) and 2 Sr at 3.50 and 3.55 Å", "Te2": "2 Al at 2.81 Å (96° apart) and 3 Sr (1 at 3.40 and 2 at 3.41 Å)", "Te3": "1 Ga at 2.67 Å, 2 Al at 2.89 Å and 3 Sr (2 at 3.77 and 1 at 4.06 Å)", "Te4": "1 Al at 2.62 Å and 4 Sr (2 at 3.32 and 2 at 3.35 Å)", "Te5": "1 Ga at 2.58 Å and 4 Sr at 3.33 Å"}, "lowest_mixture_of_other_formulas": [{"formula": "SrAl2Te4", "space_group": "P4/nbm", "share_of_atoms": 0.389, "formation_energy_eV_per_atom": -1.0, "structure_is_by_analogy": true}, {"formula": "SrGa2Te4", "space_group": "Cccm", "share_of_atoms": 0.389, "formation_energy_eV_per_atom": -0.876, "structure_is_from": "the Materials Project"}, {"formula": "SrTe", "space_group": "Fm-3m", "share_of_atoms": 0.222, "formation_energy_eV_per_atom": -2.04, "structure_is_from": "the Materials Project"}], "energy_above_that_mixture_meV_per_atom": 72}, "notes_on_the_results": {"notes": ["Through its 8 Te, Sr1 shares faces with 3 Sr, edges with 3 Sr, 2 Ga and 3 Al, and corners with 4 Sr, 2 Ga and 2 Al. Through its 8 Te, Sr2 shares faces with 3 Sr, edges with 3 Sr and 3 Al, and corners with 4 Sr, 5 Ga and 2 Al. Through its 4 Te, Ga shares edges with 2 Sr, and corners with 7 Sr, 2 Ga (Ga–Te–Ga 106°) and 2 Al. Through its 5 Te, Al shares edges with 6 Sr and 2 Al, and corners with 4 Sr and 2 Ga.", "The formation energy is relative to fcc Sr (ferromagnetic in r²SCAN+rVV10, unlike the real metal; the moments lower that metal by about 8 meV per Sr atom), α-Ga, fcc Al and trigonal Te.", "No moments survive from a start with parallel spins.", "The band gap is indirect, from Γ to the zone-boundary point k = (0, 1, 0). The least direct gap lies at the zone-boundary point k = (0, 1, 0). Here k is in the reciprocal axes of the conventional cell."], "on_the_method": {"known_error": "On compounds with a large volume per atom in our tests, it missed measured formation enthalpies by 0.06 eV per atom and volumes by 1.7% on average. Its competing phases and elements may have used any of our builds. Put on one zero, their energies agreed within 0.13 meV per atom in nine of ten, but about one magnetic run in fifty ended in another state."}}, "run_times": {"relaxation_and_ground_state": ["The learned potential PET-MAD, first guess at the structure, which DFT may not use (18 atoms): 15 s on 4 vCPUs (AMD EPYC).", "r²SCAN+rVV10 single point, 2 runs (18 atoms, 20 k-points): 22 s and 39 s (spin-polarised) on 4 vCPUs (AMD EPYC).", "r²SCAN+rVV10 single point (18 atoms, 80 k-points): 18 s on 16 vCPUs (AMD EPYC).", "r²SCAN+rVV10 relaxation (18 atoms, 40 k-points, 6 steps): 26 s on 16 vCPUs (AMD EPYC).", "r²SCAN+rVV10 single point with band energies, 2 runs (18 atoms, 80 k-points): 19 s (bands at 8 k-points) and 30 s (bands at 69 k-points) on 16 vCPUs (AMD EPYC).", "r²SCAN+rVV10+SOC single point with band energies, 2 runs (18 atoms, 20 k-points): 45 s (bands at 10 k-points) and 53 s (with a search for the band edges over many further k-points) on 16 vCPUs (AMD EPYC).", "Together these used 56 vCPU-minutes."]}}